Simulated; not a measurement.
{"formula": "MgCdO2", "space_group": "Cm", "property": "relaxed structure and formation energy", "method": {"name": "r²SCAN", "program": "dft", "known_error": "On oxides and halides in our tests, it missed measured formation enthalpies by 0.07 eV per atom and volumes by 1% on average. Its competing phases and elements may have used any of our builds. Put on one zero, their energies agreed within 0.13 meV per atom in nine of ten, but about one magnetic run in fifty ended in another state."}, "notes": ["A learned potential took the relaxation's first steps, and DFT finished it. No distortion of lower symmetry was looked for, except any that an order of spins or orbitals brings, so the crystal may be unstable against one.", "The hull is built from a list of measured and predicted phases of these elements, in the same method. Most of those were relaxed by a learned potential and then loosely by DFT, which in a few left the potential's cell as it was.", "A label such as Mg1 counts that element's sites, in the structure's order.", "The formation energy is relative to hcp Mg, hcp Cd and O₂ molecules.", "The gap of an oxide of Zn, Cd, In or tetravalent Sn in r²SCAN is often half the real one."], "values": {"formation_energy_eV_per_atom": -1.994, "energy_above_hull_meV_per_atom": 121, "cohesive_energy_eV_per_atom": 4.11, "band_gap_eV": 1.46, "gap_is_direct": true, "least_direct_gap_eV": 1.46, "density_g_per_cm3": 5.06, "volume_Å3_per_atom": 13.85, "magnetic_order": "none", "dimensions_of_bonding": 3, "is_polar": true, "nearest_neighbours_Å": {"Mg–O": 1.96, "Cd–O": 2.18}, "neighbours": {"Mg1 and Mg2": "4 O at 1.96 to 2.00 Å [MgO₄ tetrahedron, angles 106 to 116°]", "Cd1 and Cd2": "4 O at 2.18 to 2.21 Å [CdO₄ tetrahedron, angles 100 to 116°]", "O1 and O3": "2 Mg at 1.97 to 1.98 Å (116 to 122° apart) and 2 Cd at 2.19 to 2.21 Å", "O2": "1 Mg at 1.96 Å and 3 Cd (2 at 2.18 and 1 at 2.20 Å)", "O4": "3 Mg (1 at 1.98 and 2 at 2.00 Å) and 1 Cd at 2.20 Å"}, "shortest_distances_of_other_pairs_Å": {"Mg–Mg": 3.31, "Mg–Cd": 3.31, "Cd–Cd": 3.36}, "lowest_mixture_of_other_formulas": [{"formula": "CdO", "space_group": "Fm-3m", "share_of_atoms": 0.5, "formation_energy_eV_per_atom": -1.257, "structure_is_from": "the Materials Project"}, {"formula": "MgO", "space_group": "Fm-3m", "share_of_atoms": 0.5, "formation_energy_eV_per_atom": -2.973, "structure_is_from": "the Materials Project"}], "energy_above_that_mixture_meV_per_atom": 121}, "structure": {"cell": {"a": 11.229, "b": 3.363, "c": 5.952, "beta": 99.67}, "sites": [["Mg", "2a", 0, 0, 0], ["Mg", "2a", 0.2581, 0, 0.7583], ["Cd", "2a", 0.5074, 0, 0.5137], ["Cd", "2a", 0.7488, 0, 0.2342], ["O", "2a", 0.0811, 0, 0.7308], ["O", "2a", 0.3088, 0, 0.4593], ["O", "2a", 0.549, 0, 0.1668], ["O", "2a", 0.8222, 0, 0.9148]], "relaxed_in": "r²SCAN", "before_relaxation": {"source": "a calculated one from the Alexandria database", "space_group": "Cm", "cell": {"a": 11.398, "b": 3.418, "c": 6.021, "beta": 99.91}, "sites": [["Mg", "2a", 0, 0, 0], ["Mg", "2a", 0.2581, 0, 0.7595], ["Cd", "2a", 0.5075, 0, 0.5136], ["Cd", "2a", 0.7487, 0, 0.235], ["O", "2a", 0.0814, 0, 0.7314], ["O", "2a", 0.309, 0, 0.4608], ["O", "2a", 0.5489, 0, 0.1656], ["O", "2a", 0.8223, 0, 0.9149]]}}, "notes_on_the_results": {"notes": ["Through its 4 O, each Mg shares corners with 5 Mg (Mg–O–Mg 113 to 122°) and 7 Cd. Through its 4 O, each Cd shares corners with 7 Mg and 5 Cd (Cd–O–Cd 100 to 107°).", "Another structure of this formula, one from OQMD in space group R-3m, lies 62 meV per atom below the crystal. That structure has a formation energy of −2.056 eV per atom and 11.2 Å³ per atom, and is listed with 4 atoms in its primitive cell. On its own mesh of k-points, that structure's gap is 2.1 eV in r²SCAN.", "No moments survive from a start with parallel spins.", "The band gap is direct, at Γ."]}, "run_times": {"relaxation_and_ground_state": ["The learned potential PET-MAD, first guess at the structure, which DFT may not use (8 atoms): 12 s on 4 vCPUs (AMD EPYC).", "r²SCAN single point, 2 runs (8 atoms): 12 s (80 k-points, spin-polarised) and 23 s (384 k-points) on 4 vCPUs (AMD EPYC).", "r²SCAN relaxation (8 atoms, 80 k-points, 4 steps): 12 s on 4 vCPUs (AMD EPYC).", "r²SCAN single point with band energies, 2 runs (8 atoms, 80 k-points): 10 s (bands at 6 k-points) and 22 s (bands at 141 k-points) on 4 vCPUs (AMD EPYC).", "Together these used 6.1 vCPU-minutes."]}}